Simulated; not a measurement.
{"formula": "Gd2GeCl2", "space_group": "P-3m1", "property": "Bader charges", "method": {"name": "r²SCAN+rVV10, with Bader's analysis of the density", "program": "our DFT code", "known_error": "In our tests on over 100 crystals, our DFT code's and VASP's mean charges of an element differed by 0.01 e in the median, and by about 0.3 e at most, in perchlorates, where our DFT code's match a calculation with all the electrons."}, "notes": ["A Bader charge is not an oxidation state: in a salt it's usually smaller, and in an alloy it also counts how the atoms share the space.", "Our own script averages the atoms' charges, and gives any maximum of the density on a bond between two like atoms of a non-metal or metalloid to those atoms.", "The remaining notes are on the crystal's structure and ground state.", "r²SCAN+rVV10 can choose the wrong magnetic order, or give one to a crystal that really has none."], "caution": "The crystal's structure or ground state is in some doubt; see the notes after the results.", "values": {"mean_charges_e": {"Gd": 1.74, "Ge": -1.91, "Cl": -0.78}, "mean_basin_volumes_Å3": {"Gd": 18.3, "Ge": 32.9, "Cl": 31.9}}, "structure": {"cell": {"a": 4.123, "c": 9.106}, "sites": [["Gd", "2d", "1/3", "2/3", 0.1794], ["Ge", "1a", 0, 0, 0], ["Cl", "2d", "1/3", "2/3", 0.6513]], "relaxed_in": "r²SCAN+rVV10", "starting_structure": "a calculated one, made by putting other elements into a structure from the Materials Project or the Crystallography Open Database and relaxing it with the learned potential PET-OMat"}, "ground_state": {"method": "r²SCAN+rVV10", "program": "our DFT code", "energy_above_hull_meV_per_atom": 0, "magnetic_order": "antiferromagnetic"}, "notes_on_the_results": {"notes": ["The remaining notes are on the crystal's structure and ground state.", "In r²SCAN+rVV10, a gap as narrow as this crystal's is often half the real one, or less."]}, "run_times": {"this_property": ["Our DFT code, r²SCAN+rVV10 single point with Bader charges (10 atoms, 432 k-points, spin-polarised): 80 s on 16 vCPUs (Intel Xeon)."]}}